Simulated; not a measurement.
{"formula": "Bi4SnSe7", "space_group": "P-3m1", "property": "electronic permittivity and Born charges", "method": {"name": "HSE06 perturbation theory, with the ions held, on the structure from r²SCAN+rVV10", "program": "dft", "known_error": "In our tests of HSE06 on 19 crystals without moments, the electronic permittivity was typically 2% from the measured one, and at worst 35% too low."}, "notes": ["The structure's stability wasn't tested in HSE06.", "The remaining notes are on the crystal's structure and ground state.", "Without spin–orbit coupling, the gap in r²SCAN+rVV10 of a compound of Pb, Bi or Po can be far wider than the real one, as it is in PbTe and Bi₂Te₃.", "With spin–orbit coupling a gap in r²SCAN+rVV10 is usually too narrow, so it needn't be nearer the real one than the gap without."], "caution": "Some of these results are doubtful; see the notes after them.", "values": {"electronic_permittivity": null, "refractive_index": null, "principal_refractive_indices": null, "birefringence": null, "reflectance_below_the_gap": null, "electronic_polarisability_Å3_per_formula_unit": null, "electronic_permittivity_tensor": null, "born_charges_e": null}, "structure": {"cell": {"a": 4.157, "c": 23.003}, "sites": [["Bi", "2d", "1/3", "2/3", 0.1612], ["Bi", "2d", "1/3", "2/3", 0.4162], ["Sn", "1a", 0, 0, 0], ["Se", "1b", 0, 0, 0.5], ["Se", "2c", 0, 0, 0.2281], ["Se", "2d", "1/3", "2/3", 0.6511], ["Se", "2d", "1/3", "2/3", 0.9236]], "relaxed_in": "r²SCAN+rVV10", "starting_structure": "a calculated one from the Alexandria database"}, "ground_state": {"method": "r²SCAN+rVV10", "program": "dft", "energy_above_hull_meV_per_atom": 6, "magnetic_order": "none"}, "notes_on_the_results": {"notes": ["The numbers that follow are only as calculated, and are too unsure to count as results. The response to a field didn't converge with the k-points of our usual mesh, and no finer one was run.", "Electronic permittivity ε∞, with the ions held: 17.00 in the plane of a and b and 11.96 along c, with a mean of 15.32. Well below the gap and above the vibrations, the mean gives a refractive index of 3.914, and the birefringence is 0.665, with the lower index for a field along c.", "Born charges in e, as means over directions, with their range over an element's sites: Bi +5.38 to +5.61, Sn +4.56, Se −4.59 to −3.07.", "Where the gap without exact exchange is narrow or closed, as it is here, HSE06's electronic permittivity can be far off.", "Spin–orbit coupling closes the gap in r²SCAN+rVV10, so these values, which leave it out, may be far off."]}, "run_times": {"this_property": ["HSE06 single point (12 atoms, 27 k-points): 34 s on 16 vCPUs (Intel Xeon).", "HSE06 DFPT permittivity and Born charges with their ground state (12 atoms, 27 k-points): 8.8 min on 32 vCPUs (Intel Xeon).", "Together these used 4.8 vCPU-hours."]}}